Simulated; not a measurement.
{"formula": "AgZn2AlTe4", "space_group": "I-42m", "property": "vacancy", "of": {"defect": "Zn vacancy", "charge": 0}, "method": {"name": "r²SCAN+rVV10 supercell, relaxed in a fixed cell", "program": "dft", "known_error": "In 25 pure metals the vacancy's energy was 0.3 eV from the measured one on average and up to 1.1 eV off, and five vacancies other than O's in compounds with a gap were 0.2 to 1.1 eV too low; no alloy or metallic compound was checked, and of magnetic compounds only two oxides, whose O vacancies were 0.3 and 0.9 eV too high."}, "notes": ["It is in a supercell of 64 atoms that repeats every 12.4 Å.", "In the compound the chemical potential of Zn is at most its element's, and wherever it is lower, the vacancy costs less by as much.", "This functional tends to spread holes that may really be localised, with a distortion and a deep level, and no starting structure was made to localise a single one.", "Only the neutral defect was calculated, though in a crystal with a gap a charged one may cost less.", "The values leave out spin–orbit coupling.", "The remaining notes are on the crystal's structure and ground state.", "r²SCAN+rVV10 puts Cu's and Ag's filled d levels too high, so such a compound's gap is typically 0.6 to 1.1 eV too narrow, and can close.", "With spin–orbit coupling a gap in r²SCAN+rVV10 is usually too narrow, so it needn't be nearer the real one than the gap without."], "values": {"formation_energy_with_its_atom_put_in_its_element_eV": 2.27, "the_same_with_no_atom_moved_eV": 2.58, "element_as": "hcp Zn (space group P6_3/mmc)", "change_of_net_moment_muB": 0.0}, "structure": {"cell": {"a": 6.202, "c": 12.129}, "sites": [["Ag", "2a", 0, 0, 0], ["Zn", "4d", 0, 0.5, 0.25], ["Al", "2b", 0, 0, 0.5], ["Te", "8i", 0.2406, 0.2406, 0.3719]], "relaxed_in": "r²SCAN+rVV10", "starting_structure": "a calculated one, made by putting other elements into a structure from the Materials Project or the Crystallography Open Database and relaxing it with the learned potential PET-OMat"}, "ground_state": {"method": "r²SCAN+rVV10", "program": "dft", "energy_above_hull_meV_per_atom": 5, "magnetic_order": "none"}, "notes_on_the_results": {"notes": ["Relaxing moves the nearest atoms: 4 Te by 0.19 Å inwards.", "The crystal's gap in r²SCAN+rVV10 is 1.62 eV, and the vacancy leaves 2.0 holes in the valence band or near it. Electrons or holes crowd the band of so small a cell, and an estimate of that, 0.08 eV, has been taken off the energy.", "A learned potential (PET-OMat) gave DFT its first guess, and found no other low minimum by pushing the atoms around this vacancy. Two further starting structures for DFT had a new bond between two of the vacancy's anions. Those gave no clearly lower form. Also relaxed: the same site from a starting structure with bonded anions, 0.70 eV higher (its largest move is Te's 0.76 Å and its shortest new contact is Te–Te at 2.87 Å). A hybrid might put the form with bonded anions lowest, since a functional without exact exchange favours holes that are spread out. HSE with 34.5% exact exchange and spin–orbit coupling puts the Te–Te pair of CdTe's Cd vacancy 0.52 eV under the tetrahedral form (Kavanagh et al., arXiv:2103.00984)."]}, "run_times": {"this_property": ["The learned potential PET-OMat, relaxations of a supercell with a vacancy (63 atoms, 1 defect position): 33 s on 16 vCPUs (AMD EPYC).", "r²SCAN+rVV10 relaxation in a fixed cell, 4 runs (9 k-points): from 58 s (64 atoms, 4 steps) to 3.1 min (63 atoms, 7 steps) on 16 vCPUs (Intel Xeon), summing to 8.3 min.", "r²SCAN+rVV10 single point, 8 runs (63 atoms): from 37 s to 3.8 min (both of those: 9 k-points, spin-polarised) on 16 vCPUs, summing to 15 min.", "r²SCAN+rVV10 single point, 2 runs (8 atoms): 11 s (72 k-points) and 12 s (128 k-points) on 4 vCPUs (Intel Xeon).", "Together these used 6.3 vCPU-hours.", "Its runs, timed or not, include those on the perfect crystal, but not any shared ones behind its element's energy."]}}